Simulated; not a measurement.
{"formula": "Sr5Cr3O12Cl", "space_group": "P6_3", "property": "refractive index and optical absorption", "method": {"name": "r²SCAN+U by independent particles, moved to HSE06's gap, without excitons, local fields, phonons or spin–orbit coupling", "program": "dft", "known_error": "We have no test on magnets, and in our tests on 54 other crystals with direct gaps over 1.2 eV, it missed the refractive index measured below the gap by 3% on average."}, "notes": ["HSE06 can hold up moments and open a false gap in a compound that is really a metal, as many with one d electron or a mixed valence are.", "The onsets share the error of HSE06's gap. In our tests on 44 magnetic insulators of 3d metals, HSE06 missed the measured gap, mostly an edge of absorption, by 0.7 eV on average, and was usually too wide.", "The remaining notes are on the crystal's structure and ground state.", "r²SCAN+U can choose the wrong magnetic order, or give one to a crystal that really has none."], "caution": "Some of these results are doubtful; see the notes after them.", "structure": {"cell": {"a": 10.128, "c": 7.32}, "sites": [["Sr", "2b", "1/3", "2/3", 0.0023], ["Sr", "2b", "1/3", "2/3", 0.5], ["Sr", "6c", 0.0032, 0.2537, 0.2502], ["Cr", "6c", 0.0324, 0.4058, 0.7489], ["Cl", "2a", 0, 0, 0.0066], ["O", "6c", 0.094, 0.3527, 0.9349], ["O", "6c", 0.0985, 0.3588, 0.5626], ["O", "6c", 0.1297, 0.6001, 0.7516], ["O", "6c", 0.1612, 0.6821, 0.2508]], "relaxed_in": "r²SCAN+U (U = 1 eV on Cr)", "starting_structure": "a measured one from the Crystallography Open Database"}, "values": {"refractive_index_at_long_wavelengths": 1.9, "electronic_permittivity": 3.62, "refractive_index_at_589_nm": 1.98, "refractive_index_at_589_nm_by_polarisation": {"across c": 1.99, "along c": 1.98}, "birefringence_at_long_wavelengths": 0.008, "birefringence_at_589_nm": 0.012, "abbe_number": null, "onset_of_direct_absorption_at_1_per_μm_eV": 2.31, "onset_above_band_gap_eV": 0.02, "onset_of_direct_absorption_at_10_per_μm_eV": 4.79, "direct_absorption_at_589_nm_per_μm": 0, "efficiency_of_an_ideal_solar_cell_0.5_μm_thick_by_direct_absorption_percent": 9.9}, "ground_state": {"method": "r²SCAN+U", "program": "dft", "energy_above_hull_meV_per_atom": 0, "magnetic_order": "ferromagnetic", "kind_of_order_is_decided_in_this_method": false}, "notes_on_the_results": {"notes": ["Every transition is moved up by 1.73 eV, which makes the least direct gap 2.30 eV, as in HSE06. That is also its band gap, to within 0.02 eV.", "The transition across r²SCAN+U's least direct gap, at Γ, is forbidden or nearly so: its Kane energy 2|p|²/m is under 0.01 eV. No transition at that point up to 3.0 eV higher has a mean Kane energy of 1 eV.", "Up to 9 eV, the mean ε₂, smoothed by 0.1 eV, has 5 peaks, of which the lowest in energy and the most prominent are 0.58 at 2.6 eV, 1.6 at 4.9 eV, 1.9 at 6.0 eV and 4.0 at 7.1 eV.", "The mean index rises by 0.0777 from 656 to 486 nm, for an Abbe number of 12.7, which doesn't count, since the crystal absorbs at or near those wavelengths.", "Sunlight (AM1.5G) offers 9.2 mA/cm² above the band gap of 2.29 eV, of which a film 500 nm thick on a mirror, with no reflection at its front, absorbs 5.5. With only the radiative loss of a perfect absorber with that gap, a film's efficiency would be 9.9%. That is as uncertain as the absorption near the edge.", "The shift exceeds the gap that it corrects, so the strength of the absorption near the edge is uncertain. Where that absorption is strong, the index is uncertain too, even at long wavelengths. In a magnet one shift for all transitions is crude, and those within an ion's own shell, which colour many such crystals, are missing.", "The remaining notes are on the crystal's structure and ground state.", "The magnetic order is undecided, since the lowest states are too close to rank with confidence.", "In our tests on oxides of tetravalent or pentavalent Cr, so narrow a gap in r²SCAN with a U was typically a quarter of HSE06's. So it may be several times too narrow, though the only one that we could set against measurement was too wide."]}, "run_times": {"this_property": ["HSE06 single point with band energies (42 atoms, 12 k-points, bands at 4 k-points, spin-polarised): 74 s on 32 vCPUs (AMD EPYC).", "r²SCAN+U single point with independent-particle optics (42 atoms, 80 k-points, 388 bands, k·p interpolation between the k-points, spin-polarised): 4.1 min on 16 vCPUs (AMD EPYC).", "r²SCAN+U single point with independent-particle optics (42 atoms, 80 k-points, 1 k-point for the optics, 135 empty bands, spin-polarised): 2.7 min on 16 vCPUs (AMD EPYC).", "Together these used 2.5 vCPU-hours."]}}